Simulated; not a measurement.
{"formula": "Hf4C2N", "space_group": "C2/m", "property": "relaxed structure and formation energy", "method": {"name": "r²SCAN", "program": "dft", "known_error": "On alloys and other crystals with few anions or none in our tests, it missed measured formation enthalpies by 0.05 eV per atom and volumes by 1.5% on average. Its competing phases and elements may have used any of our builds. Put on one zero, their energies agreed within 0.13 meV per atom in nine of ten, but about one magnetic run in fifty ended in another state."}, "notes": ["A learned potential took the relaxation's first steps, and DFT finished it. No distortion of lower symmetry was looked for, except any that an order of spins or orbitals brings, so the crystal may be unstable against one.", "The values with spin–orbit coupling rest on a further run, with no atom moved. All the others leave it out.", "The hull is built from a list of measured and predicted phases of these elements, in the same method. Most of those were relaxed by a learned potential and then loosely by DFT, which in a few left the potential's cell as it was.", "In our tests the cohesive energies of 22 transition metals missed by 0.4 eV per atom on average, and a compound carries its elements' errors in proportion.", "The states at the Fermi level are averaged over about 0.1 eV.", "A label such as Hf1 counts that element's sites, in the structure's order.", "The formation energy is relative to hcp Hf, graphite and N₂ molecules.", "Our list of phases has no other structure of this formula, so none was compared."], "structure": {"cell": {"a": 12.046, "b": 3.249, "c": 5.581, "beta": 117.21}, "sites": [["Hf", "4i", 0.1301, 0, 0.8066], ["Hf", "4i", 0.3715, 0, 0.7117], ["C", "4i", 0.2598, 0, 0.2581], ["N", "2a", 0, 0, 0]], "relaxed_in": "r²SCAN", "before_relaxation": {"source": "a calculated one from the Alexandria database", "space_group": "C2/m", "cell": {"a": 12.093, "b": 3.256, "c": 5.601, "beta": 117.33}, "sites": [["Hf", "4i", 0.1301, 0, 0.8068], ["Hf", "4i", 0.3711, 0, 0.7117], ["C", "4i", 0.2594, 0, 0.2579], ["N", "2a", 0, 0, 0]]}}, "values": {"formation_energy_eV_per_atom": -1.142, "energy_above_hull_meV_per_atom": 96, "cohesive_energy_eV_per_atom": 7.64, "band_gap_eV": 0.0, "states_at_fermi_level_per_eV_per_atom": 0.31, "unenhanced_sommerfeld_coefficient_mJ_per_K2_per_mol_of_atoms": 0.73, "density_g_per_cm3": 12.86, "volume_Å3_per_atom": 13.88, "magnetic_order": "none", "formation_energy_with_spin_orbit_eV_per_atom": -1.143, "band_gap_with_spin_orbit_eV": 0.0, "states_at_fermi_level_with_spin_orbit_per_eV_per_atom": 0.31, "dimensions_of_bonding": 3, "is_polar": false, "nearest_neighbours_Å": {"Hf–C": 2.23, "Hf–N": 2.27}, "neighbours": {"Hf1": "3 C (2 at 2.23 and 1 at 2.28 Å), 1 N at 2.27 Å and 12 Hf at 3.15 to 3.43 Å", "Hf2": "3 C (1 at 2.26 and 2 at 2.33 Å), 2 N at 2.31 Å and 12 Hf at 3.15 to 3.33 Å", "C": "6 Hf at 2.23 to 2.33 Å", "N": "6 Hf (2 at 2.27 and 4 at 2.31 Å)"}, "lowest_mixture_of_other_formulas": [{"formula": "Hf3C2N", "space_group": "Immm", "share_of_atoms": 0.571, "formation_energy_eV_per_atom": -1.428, "structure_is_from": "Alexandria"}, {"formula": "Hf3C2", "space_group": "Fddd", "share_of_atoms": 0.238, "formation_energy_eV_per_atom": -0.929, "structure_is_from": "Alexandria"}, {"formula": "Hf3N", "space_group": "P6_322", "share_of_atoms": 0.191, "formation_energy_eV_per_atom": -1.051, "structure_is_from": "Alexandria"}], "energy_above_that_mixture_meV_per_atom": 96}, "notes_on_the_results": {"notes": ["Through its 3 C and 1 N, Hf1 shares edges with 5 Hf, and corners with 10 Hf (Hf–C/N–Hf 93 to 180°). Through its 3 C and 2 N, Hf2 shares edges with 8 Hf, and corners with 9 Hf (Hf–C/N–Hf 93 to 180°).", "No lower state came from starting with parallel spins."]}, "run_times": {"relaxation_and_ground_state": ["The learned potential PET-MAD, first guess at the structure, which DFT may not use (7 atoms): 10 s on 4 vCPUs (AMD EPYC).", "r²SCAN single point, 5 runs (7 atoms): from 8 s (384 k-points, light settings) to 32 s (1,024 k-points) on 4 vCPUs (Intel Xeon), summing to 97 s.", "r²SCAN relaxation (7 atoms, 384 k-points, 5 steps): 23 s on 4 vCPUs (Intel Xeon 6975P-C).", "r²SCAN relaxation (7 atoms, 1,024 k-points, 4 steps): 9 s on 16 vCPUs (AMD EPYC).", "r²SCAN single point with band energies (7 atoms, 480 k-points, bands at 594 k-points): 60 s on 4 vCPUs (Intel Xeon Platinum 8488C).", "r²SCAN single point with density of states (7 atoms, 225 k-points, 1,800-point k-mesh for the density of states): 22 s on 4 vCPUs (Intel Xeon 6975P-C).", "r²SCAN+SOC single point with density of states (7 atoms, 225 k-points, 1,800-point k-mesh for the density of states): 92 s on 4 vCPUs (Intel Xeon 6975P-C).", "Together these used 23 vCPU-minutes."]}}